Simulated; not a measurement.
{"step": "Ti(cyclo[CCHCHCHCHCH])* → Ti* + cyclo[CCHCHCHCHCH]*", "face": "TiSi(210)", "about": "Part of a network of reactions for the thermal atomic layer deposition of TiSi on itself. The slab was cut from the crystal at rev-vdW-DF2's lattice (a = 6.520, b = 3.632, c = 4.994 Å), and is 8.2 Å thick, with its lowest 56% of atoms held and Si outermost. In rev-vdW-DF2 it had the lowest surface energy of 38 endings of 9 low-index faces that aren't polar, each in its smallest cell, at chemical potentials midway between those of the film's equilibria with its two neighbouring solids. In rev-vdW-DF2's tests of this slab with Cl, CO and an adatom, a finer k-mesh than the energies' moved an energy of adsorption by up to 0.005 eV (0.3%), a wider cell (where the site was the same) by 0.006 eV (0.4%), and more held layers by 0.03 eV (1.6%), where the percentages are of those energies' mean size.", "method": "Plane-wave PAW DFT in our DFT code. rev-vdW-DF2 made the structures and vibrations, from starts that learned potentials proposed, and r²SCAN+rVV10, optB88-vdW and RPBE are single points on those structures. optB88-vdW is close kin to rev-vdW-DF2, so their agreement shows little, and RPBE has no dispersion, so it binds large fragments too weakly. A star marks what is adsorbed. Each fragment is alone in its cell on a clean face, where a film that grows is crowded and rough. Energies are electronic, with no zero-point energy unless they say so. The slab is Ti32Si32, with its lowest 36 atoms held, in a cell of 0.97 nm² by 25 Å, with a dipole correction. Its k-mesh is 2×2 shifted for structures and 3×3 shifted for energies, which are extrapolated from a Gaussian smearing of 0.2 eV. Each energy had a search for lower electronic states. rev-vdW-DF2's also tested for a magnet, and the other methods have spin only where it found one. Wavenumbers are with the slab held still, so by the reduced mass the stretch of a bond to one of its atoms is too low, by up to about half where that atom is much the lighter. Reactants and products are each at their lowest found, and apart, from runs that aren't among those timed here. Atoms count as bonded within 1.22 times the sum of their covalent radii plus 0.1 Å, and hollows of different stacking aren't told apart.", "search": "The learned potential PET-MAD began 32 scans, and refined the lowest, which it also tried at 24 other places. Another learned potential climbed from 32 copies of the lowest tops. DFT tried 3 of the lowest paths, and a lower one may exist. Moves between sites and conformers are taken to be faster than the step. One calculator jumped between all these structures, which is the likely cause of any warning on its trajectory's energy.", "known_errors": ["Against 15 barriers of small molecules on Ru, Rh, Ir and NiAl, derived from measurements (three are those of functionals that match molecular beams, one of them RPBE), the mean absolute error was 0.41 eV (46% of the mean size) in rev-vdW-DF2, 0.50 (55%) in r²SCAN+rVV10, 0.35 (39%) in optB88-vdW and 0.16 (18%) in RPBE. On average rev-vdW-DF2 put the 7 from the gas 0.56 eV (77%) too low, the 5 splittings on the surface 0.29 eV (31%) too low and the 3 recombinations 0.28 eV (22%) too high. In rev-vdW-DF2, 29 differences between them of over 0.2 eV (0.87 on average) were 58% off, and 86% had the right sign. So rev-vdW-DF2 missed our pass mark (0.2 eV and 25%, with differences under 50% off and 85% right in sign). RPBE met it. Trends between faces are barely tested. No measured case had a halogen, a precursor or a large ligand, or was on Mo or a silicide.", "In all 26 whole reactions that were checked against tabulated enthalpies (of metal halides, carbonyls and RuO₄), all four methods put the way from the gaseous precursor to the film too far uphill, by a mean 1.6 to 1.9 eV a molecule (47% to 57% of the mean size). Their spread doesn't show this error, and how it's shared among the steps is unknown.", "A random 162 steps were searched again on PET-MAD alone, about three times as hard and from another seed. In rev-vdW-DF2 its top was over 0.1 eV lower (about 14% of a typical barrier) in 24, and that much higher in 11. Only 10 of the lower ones were converged saddles that lead to the products, and those were at most 0.5 eV lower.", "As a test of the program alone, VASP made r²SCAN+rVV10 single points on the same structures for 1099 steps of smaller fragments without spin. Its barriers differed from our DFT code's by a mean 0.004 eV (0.6% of their mean size), and by at most 0.03."], "outcome": "The top is a saddle that was converged on DFT's forces, with a negative curvature along its mode. DFT relaxations from its two sides gave the structures before and after it. Those could stop at 0.05 eV/Å, so either may be a shelf and no true minimum.", "top_above_the_reactants_eV": {"rev-vdW-DF2": 2.17, "r²SCAN+rVV10": 2.15, "optB88-vdW": 1.98, "RPBE": 2.01, "range": "0.19 eV, 9% of their mean size (0.19 eV without RPBE)"}, "reaction_energy_eV": {"rev-vdW-DF2": 1.95, "r²SCAN+rVV10": 1.89, "optB88-vdW": 1.78, "RPBE": 1.75, "range": "0.20 eV, 11% of their mean size (0.17 eV without RPBE)", "signs": "agree"}, "rates": {"about": "By transition-state theory, at kT/h over the highest in free energy of the top and the two sides, with no tunnelling, diffusion or count of equivalent paths. Where two fragments meet, a constant is per site, and is to be multiplied by both coverages. The adsorbate's atoms vibrate harmonically on a rigid slab, with imaginary modes and those under 50 cm⁻¹ raised to that, which understates the entropy of what is loosely bound.", "°C": [200, 300, 400], "forward": {"rev-vdW-DF2_zero_point_change_to_the_top_eV": 0.01, "rev-vdW-DF2_prefactor_over_the_top_at_300_°C_per_s": "3.6e+13", "log10_rate_constant_per_s": {"rev-vdW-DF2": [-9.7, -5.6, -2.7], "r²SCAN+rVV10": [-9.5, -5.4, -2.5], "optB88-vdW": [-7.7, -4.0, -1.3], "RPBE": [-8.0, -4.2, -1.5], "range": [2.0, 1.6, 1.4], "range_without_RPBE": [2.0, 1.6, 1.4]}}, "backward": {"rev-vdW-DF2_zero_point_change_to_the_top_eV": -0.03, "rev-vdW-DF2_prefactor_over_the_top_at_300_°C_per_s": "2.9e+12", "log10_rate_constant_per_s": {"rev-vdW-DF2": [10.4, 10.8, 11.0], "r²SCAN+rVV10": [10.0, 10.4, 10.8], "optB88-vdW": [10.6, 10.9, 11.2], "RPBE": [9.9, 10.4, 10.7], "range": [0.7, 0.5, 0.5], "range_without_RPBE": [0.6, 0.5, 0.4]}}}, "in_rev-vdW-DF2": {"apart": {"Ti(cyclo[CCHCHCHCHCH])*": "Ti to 2 Si and 3 Ti; C to 1 Si and 2 Ti; C to 1 Ti (×2)", "Ti*": "Ti to 3 Si and 2 Ti", "cyclo[CCHCHCHCHCH]*": "C to 1 Si and 1 Ti; C to 1 Ti"}, "along_the_path": {"before": {"eV_against_the_top_on_the_structures_mesh": -0.57, "parting_Ti1–C9_Å": 2.62, "bonded": "Ti to 3 Si and 3 Ti; C to 1 Si and 1 Ti; C to 1 Ti (×2)"}, "top": {"eV_against_the_top_on_the_structures_mesh": 0.0, "parting_Ti1–C9_Å": 3.07, "bonded": "Ti to 3 Si and 2 Ti; C to 1 Si and 1 Ti; C to 1 Ti"}, "after": {"eV_against_the_top_on_the_structures_mesh": -0.08, "parting_Ti1–C9_Å": 3.92, "bonded": "Ti to 3 Si and 2 Ti; C to 1 Si and 1 Ti; C to 1 Ti"}}, "at_the_top": {"bonds_to_the_slab_Å": {"Ti1–Ti(s)": [2.3, 3.23], "Ti1–Si(s)": [2.76, 2.76, 2.9], "C2–Si(s)": [1.91], "C2–Ti(s)": [2.51], "C11–Ti(s)": [2.36]}, "own_bonds_Å": {"C2–C3": 1.43, "C3–C5": 1.39, "C5–C7": 1.4, "C7–C9": 1.4, "C2–C11": 1.43, "C9–C11": 1.41}, "bader_charge_e": -0.25, "bader_charges_e": {"Ti1": 0.79, "C2": -0.76, "C3": -0.09, "C5": -0.01, "C7": -0.04, "C9": -0.09, "C11": -0.17}, "work_function_eV": {"clean": 4.59, "with_it": 3.56}, "d_band_centre_of_the_bonded_atoms_when_clean_eV": 1.03, "moment_of_the_cell_μB": 1.63, "largest_move_of_a_slab_atom_Å": 0.15, "wavenumbers_cm-1": "56i 66 79 107 132 174 206 210 239 382 408 599 623 651 679 745 826 893 935 954 995 1014 1042 1132 1150 1242 1311 1384 1414 1483 1521 2994 2997 3015 3081 3095", "structure_Å": "Ti1 0.00 0.00 1.29; C2 -4.76 0.29 1.46; C3 -4.94 -1.04 1.94; H4 -5.87 -1.58 1.70; C5 -4.01 -1.65 2.78; H6 -4.18 -2.68 3.12; C7 -2.85 -0.97 3.17; H8 -2.12 -1.46 3.83; C9 -2.67 0.35 2.77; H10 -1.84 0.95 3.18; C11 -3.63 1.00 1.96; H12 -3.56 2.09 1.82; Si(s) 1.21 1.77 -0.66; Ti(s) -0.34 -0.31 -0.96; Ti(s) 2.76 -0.17 -0.38; Si(s) -0.99 2.25 0.05; Si(s) 1.20 -2.19 0.12; Ti(s) -3.14 0.94 -0.35; Si(s) -5.93 0.93 0.09"}}, "run_times": ["a search for a fragment's poses with the learned potential PET-MAD (76 atoms): 601 s on 16 vCPUs (Intel Xeon).", "a search for a step's saddles with the learned potential PET-MAD (76 atoms): 1,330 s on 16 vCPUs (AMD EPYC).", "rev-vdW-DF2 search for a saddle and its ends in our DFT code, with the learned potential PET-MAD choosing the steps, 2 runs (76 atoms): 1,775 to 1,830 s each on 16 vCPUs (Intel Xeon).", "rev-vdW-DF2 relaxation of a slab in our DFT code (64 atoms): 52 s on 16 vCPUs (Intel Xeon).", "rev-vdW-DF2 single point on a slab in our DFT code, with a search for lower electronic states, 3 runs (64 to 76 atoms): 60 to 365 s each on 16 vCPUs (AMD EPYC, Intel Xeon).", "r²SCAN+rVV10 single point on a slab in our DFT code, with a search for lower electronic states, 2 runs (64 to 76 atoms): 346 to 714 s each on 16 vCPUs (Intel Xeon).", "optB88-vdW single point on a slab in our DFT code, with a search for lower electronic states, 2 runs (64 to 76 atoms): 72 to 157 s each on 16 vCPUs (AMD EPYC, Intel Xeon).", "RPBE single point on a slab in our DFT code, with a search for lower electronic states, 2 runs (64 to 76 atoms): 32 to 396 s each on 16 vCPUs (Intel Xeon).", "searches for saddles and their ends with a learned potential, and not DFT (76 atoms): 28 s on one shared H100.", "rev-vdW-DF2 force constants of an adsorbate by finite differences in our DFT code, 2 runs (76 atoms): 736 to 2,784 s each on 16 vCPUs (AMD EPYC, Intel Xeon)."]}